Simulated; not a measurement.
{"formula": "Cd4Te3S", "space_group": "Pmm2", "property": "a calculation that gave no result", "of": {"calculation": "a switching path"}, "method": {"name": "a switching path, for the crystal as relaxed in r²SCAN+rVV10", "program": "The DFT code for the ground state"}, "notes": ["The remaining notes are on the crystal's structure and ground state.", "Without spin–orbit coupling, a narrow gap in r²SCAN+rVV10 of a compound of Sb, Te, Hg or Tl can be too wide as well as too narrow.", "With spin–orbit coupling a gap in r²SCAN+rVV10 is usually too narrow, so it needn't be nearer the real one than the gap without."], "caution": "The crystal's structure or ground state is in some doubt; see the notes after the results.", "structure": {"cell": {"a": 4.493, "b": 9.017, "c": 6.305}, "sites": [["Cd", "1a", 0, 0, 0], ["Cd", "1b", 0, 0.5, 0.0561], ["Cd", "2h", 0.5, 0.2697, 0.4989], ["Te", "1c", 0.5, 0, 0.2673], ["Te", "2g", 0, 0.2628, 0.7653], ["S", "1d", 0.5, 0.5, 0.2623]], "relaxed_in": "r²SCAN+rVV10", "starting_structure": "a calculated one, made by putting other elements into a structure from the Materials Project or the Crystallography Open Database and relaxing it with the learned potential PET-OMat"}, "ground_state": {"method": "r²SCAN+rVV10", "program": "dft", "energy_above_hull_meV_per_atom": 21, "magnetic_order": "none"}, "notes_on_the_results": {"notes": ["The polarisation would be the change from a reference, a non-polar structure halfway to the reversed crystal, and each one that DFT was given couldn't be relaxed, or changed too far as it relaxed. The search found only far references, which take a large shear, or a shift of over 1.2 Å for some atom or 0.56 Å as a root mean square. A real crystal may well not switch by so long a route. Of three far references that were found, DFT was given only the nearest two.", "The remaining notes are on the crystal's structure and ground state.", "Another structure of this formula, one from Alexandria in space group Pmn2_1, lies 7 meV per atom below the crystal."]}, "run_times": {"this_calculation": ["The learned potential PET-OMat, screening of polarisation-switching paths (8 atoms, 3 paths): 15 s on 4 vCPUs (AMD EPYC).", "r²SCAN+rVV10 relaxation, 5 runs (8 atoms): from 8 s (196 k-points, 5 steps) to 1.8 min (80 k-points, 27 steps) on 16 vCPUs, summing to 3.3 min.", "r²SCAN+rVV10 single point (8 atoms, 432 k-points): 13 s on 4 vCPUs (AMD EPYC).", "r²SCAN+rVV10 single point (8 atoms, 440 k-points): 34 s on 16 vCPUs (Intel Xeon).", "Together these used 64 vCPU-minutes."]}}